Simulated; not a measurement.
{"formula": "MgCo2S4", "space_group": "Fd-3m", "property": "surface energy and band edges", "of": {"face": "(1 0 0)", "terminations": ["half a plane of Mg, with 2 S at 1.05 Å beneath it as cut", "half a plane of Mg, with 2 S at 1.05 Å beneath it as cut"]}, "method": {"name": "r²SCAN on a slab, with HSE06 for the band edges that are marked so", "program": "dft", "known_error": "In our tests on ten faces, ionisation energies were on average 0.4 eV off in HSE06 and 0.8 in r²SCAN, and up to 1.1 and 1.7 too low (MgO), and seven faces' affinities 0.3 and 0.4 eV off on average, and up to 0.9 and 1.2; the surface energy is untested."}, "notes": ["The slab has no spin, so any moment that Co would take up at the face is left out.", "The band edges are the crystal's own, and leave out the face's states in the gap, which either side may hold.", "The cut leaves half of one plane on each side, and a face that ends in a whole plane can have very different values.", "The cut breaks 8.4 Co–S (2.28 Å) and 4.2 Mg–S (2.41 Å) bonds per nm², for the two new faces together.", "The slab's two sides end in the same planes, but their atoms may lie differently, so its energy and stress are their means, and any pair of numbers has one for each.", "The slab is bare and stoichiometric. A learned potential (PET-OMat) chose its cut and starting positions, from which r²SCAN relaxed it, with its middle held. A reconstruction may have been missed.", "The remaining notes are on the crystal's structure and ground state.", "The gap in r²SCAN is typically 20 to 30% too narrow, by our tests."], "caution": "Some of these results are doubtful; see the notes after them.", "values": {"mean_surface_energy_J_per_m2": 0.87, "ionisation_energy_eV": [6.34, 5.85], "electron_affinity_eV": [5.19, 4.7], "ionisation_energy_hse06_eV": [6.8, 6.23], "electron_affinity_hse06_eV": [4.87, 4.29], "filled_surface_states_above_valence_top_eV": 0.72, "mean_tensile_surface_stress_averaged_over_directions_N_per_m": 0.2, "outer_atoms_move_out_from_slab_middle_A": [{"Mg": -1.71}, {"Mg": -0.94}]}, "structure": {"origin_choice": 2, "cell": {"a": 9.758}, "sites": [["Mg", "8a", 0.125, 0.125, 0.125], ["Co", "16d", 0.5, 0.5, 0.5], ["S", "32e", 0.2674, 0.2674, 0.2674]], "relaxed_in": "r²SCAN", "starting_structure": "a calculated one from the Materials Project", "slab": {"atoms": 140, "thickness_A": 24.4, "surface_cell": {"a": 6.9, "b": 13.8, "gamma": 90.0}}}, "ground_state": {"method": "r²SCAN", "program": "dft", "energy_above_hull_meV_per_atom": 71, "magnetic_order": "none"}, "notes_on_the_results": {"notes": ["Relaxing forms new Mg–S bonds of 2.54 Å in place of severed ones.", "It moves Mg atoms by up to 1.7 Å, so the values are of a face that has rearranged, and may no longer end as it was cut.", "The slab has a gap of at most 0.4 eV, because its faces have states of their own or charge passes between them. Moments or a larger reconstruction could widen the gap and lower the energy.", "The band edges in HSE06 rest on its gap for the crystal, of 1.93 eV. If this gap lies between the filled and the empty d levels of Co, HSE06 may overstate it, since in pyrite it sets such levels over 1 eV farther apart than GW does (Zhang and Jiang, 2021, Front. Chem. 9, 747972).", "Another cut of this face, which the learned potential puts about as low or lower, wasn't calculated to the end or failed a check."]}, "run_times": {"this_property": ["The learned potential PET-OMat, first guess at the structure, which DFT may not use (14 atoms): 7 s on 4 vCPUs (AMD EPYC).", "The learned potential PET-OMat, screening and relaxations of candidate slabs, 3 runs (at most 128 atoms): from 2.8 min (1 face) to 8.0 min (7 faces) on 16 vCPUs (AMD EPYC), summing to 14 min.", "r²SCAN single point, 20 runs: from 13 s (28 atoms, 105 k-points) to 9.0 min (140 atoms, 24 k-points, cell with vacuum) on 16 vCPUs, summing to 41 min.", "r²SCAN single point, 9 runs: from 12 s (14 atoms, 45 k-points) to 4.5 min (14 atoms, 912 k-points) on 4 vCPUs (Intel Xeon), summing to 13 min.", "r²SCAN relaxation in a fixed cell, 8 runs (cell with vacuum): from 28 s (42 atoms, 6 k-points, 5 steps) to 3.4 min (140 atoms, 8 k-points, 5 steps) on 16 vCPUs, summing to 12 min.", "r²SCAN single point with band energies, 2 runs (bands at 14 k-points, cell with vacuum): 97 s (84 atoms, 40 k-points) and 4.5 min (140 atoms, 15 k-points) on 16 vCPUs (AMD EPYC).", "r²SCAN single point with band energies, 2 runs (14 atoms, bands at 1 k-point): 6 s (3×3×3 k-mesh) and 8 s (4×4×4 k-mesh) on 4 vCPUs (Intel Xeon).", "HSE06 single point with band energies (14 atoms, 4×4×4 k-mesh, bands at 2 k-points): 21 s on 16 vCPUs (AMD EPYC).", "HSE06 single point, 3 runs (cell with vacuum): from 2.4 min (56 atoms, 6 k-points) to 12 min (84 atoms, 6 k-points) on 16 vCPUs, summing to 18 min.", "Together these used 25 vCPU-hours.", "These runs were for 6 cuts of its faces together."]}}